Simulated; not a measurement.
{"formula": "CaRhF6", "space_group": "P312", "property": "relaxed structure and formation energy", "method": {"name": "r²SCAN", "program": "dft", "known_error": "On oxides and halides in our tests, it missed measured formation enthalpies by 0.07 eV per atom and volumes by 1% on average. Its competing phases and elements may have used any of our builds. Put on one zero, their energies agreed within 0.13 meV per atom in nine of ten, but about one magnetic run in fifty ended in another state."}, "notes": ["A learned potential took the relaxation's first steps, and DFT finished it. No distortion of lower symmetry was looked for, except any that an order of spins or orbitals brings, so the crystal may be unstable against one.", "The hull is built from a list of measured and predicted phases of these elements, in the same method. Most of those were relaxed by a learned potential and then loosely by DFT, which in a few left the potential's cell as it was.", "In our tests the cohesive energies of 22 transition metals missed by 0.4 eV per atom on average, and a compound carries its elements' errors in proportion.", "The formation energy is relative to fcc Ca, fcc Rh and F₂ molecules.", "Its gap is called direct or indirect in the zone of the magnetic cell, which is twice as large as the crystal's primitive cell and folds its bands.", "The calculation leaves out spin–orbit coupling, which is strong on Rh, and can change or remove the moments, and with them the order and any gap.", "r²SCAN can choose the wrong magnetic order, or give one to a crystal that really has none."], "caution": "Some of these results are doubtful; see the notes after them.", "values": {"formation_energy_eV_per_atom": -2.668, "energy_above_hull_meV_per_atom": 0, "cohesive_energy_eV_per_atom": 4.27, "band_gap_eV": 0.45, "gap_is_direct": false, "least_direct_gap_eV": 0.53, "density_g_per_cm3": 3.72, "volume_Å3_per_atom": 14.33, "magnetic_order": "antiferromagnetic", "kind_of_order_is_decided_in_this_method": true, "net_moment_μB_per_formula_unit": 0.0, "dimensions_of_bonding": 3, "is_polar": false, "nearest_neighbours_Å": {"Rh–F": 1.91, "Ca–F": 2.27}, "neighbours": {"Ca": "6 F at 2.27 Å [CaF₆ octahedron, angles 87 to 98°]", "Rh": "6 F at 1.91 Å [RhF₆ octahedron]", "F": "1 Rh at 1.91 Å and 1 Ca at 2.27 Å"}, "shortest_distances_of_other_pairs_Å": {"Ca–Rh": 3.88}, "lowest_mixture_of_other_formulas": [{"formula": "Ca2RhF8", "space_group": "C2/m", "share_of_atoms": 0.458, "formation_energy_eV_per_atom": -3.094, "structure_is_from": "Alexandria"}, {"formula": "CaRhF7", "space_group": "P-1", "share_of_atoms": 0.375, "formation_energy_eV_per_atom": -2.462, "structure_is_from": "our own calculations"}, {"formula": "RhF3", "space_group": "R-3c", "share_of_atoms": 0.167, "formation_energy_eV_per_atom": -1.811, "structure_is_from": "the Materials Project"}], "energy_above_that_mixture_meV_per_atom": -25}, "structure": {"cell": {"a": 5.153, "c": 4.983}, "sites": [["Ca", "1a", 0, 0, 0], ["Rh", "1d", "1/3", "2/3", 0.5], ["F", "6l", 0.0335, 0.3677, 0.2725]], "relaxed_in": "r²SCAN", "before_relaxation": {"source": "a calculated one from the Alexandria database", "space_group": "P312", "cell": {"a": 5.265, "c": 5.018}, "sites": [["Ca", "1a", 0, 0, 0], ["Rh", "1d", "1/3", "2/3", 0.5], ["F", "6l", 0.0351, 0.3666, 0.2713]]}}, "notes_on_the_results": {"notes": ["Through its 6 F, Ca shares corners with 6 Rh. Through its 6 F, Rh shares corners with 6 Ca.", "Another structure of this formula, one from the Materials Project in space group R-3, lies 4 meV per atom below the crystal, which counts as a tie, and has nearly the same volume.", "Without a U, the gap in r²SCAN of a compound with moments on an open d shell can be several times too narrow."]}, "run_times": {"relaxation_and_ground_state": ["The learned potential PET-MAD, first guess at the structure, which DFT may not use (8 atoms): 11 s on 4 vCPUs (Intel Xeon).", "r²SCAN single point, 8 runs: from 8 s (8 atoms, 6×6×6 k-mesh, light settings) to 18 s (8 atoms, 392 k-points, spin-polarised) on 4 vCPUs (AMD EPYC), summing to 1.7 min.", "r²SCAN single point, 4 runs (spin-polarised): from 9 s (16 atoms, 96 k-points, light settings) to 18 s (32 atoms, 48 k-points, light settings) on 16 vCPUs (AMD EPYC), summing to 48 s.", "r²SCAN relaxation (8 atoms, 6×6×6 k-mesh, spin-polarised, 6 steps): 10 s on 16 vCPUs (AMD EPYC).", "r²SCAN single point with band energies, 2 runs (16 atoms, 196 k-points, spin-polarised): 12 s (bands at 25 k-points) and 20 s (bands at 73 k-points) on 16 vCPUs (AMD EPYC).", "Together these used 31 vCPU-minutes."]}}